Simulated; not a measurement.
{"formula": "Ni2AsTe2", "space_group": "P6_3/mmc", "property": "orbital make-up of the electronic states", "method": {"name": "r²SCAN+rVV10, with Löwdin's projections of the states", "program": "our DFT code", "known_error": "In our tests on 61 crystals, our DFT code and VASP agreed within 0.05 eV on a centre and 1 point on a share nine times in ten, but another choice of orbitals often changes a share by 10 to 60% of itself, and typically moves a centre by 0.1 eV, or by 0.3 for an early metal's d and 0.7 for a metal's p."}, "notes": ["Our DFT code projects the states on free atoms' orbitals, made orthogonal by Löwdin's method, and our own script averages over energy, so counts and shares are approximate.", "A shell's centre is the mean energy of the middle 80% of its filled states, over all its element's atoms, and its marks are the means around their 10% and 90% points. Its count includes its share of the bonds, so a formally empty shell has one too.", "Energies are from the Fermi level, and states are counted down to −12 eV, or −17 for As 4s, As 4p, Te 5s and Te 5p. A shell may have gaps between its marks, so its centre is a mean and needn't be a level. Weight in a distant band can pull a mark far out, and the centre too.", "Densities of states are of both spins, and are converged to about 5%, except beside narrow peaks and in dips. Those at the Fermi level are averaged over about 0.1 eV, so beside a steep edge they take in its tail.", "The rest of the states lies in shells that aren't named, such as most elements' outer s, or in no orbital, as between the atoms. Most metals' empty p shells aren't projected on, so their neighbours' counts and shares take in part of that weight.", "These states are calculated without spin–orbit coupling, which would split Te 5p."], "values": {"filled_shells": {"Ni 3d": {"electrons_per_atom": 8.8, "centre_eV": -2.47, "lower_mark_eV": -4.2, "upper_mark_eV": -1.2}, "As 4s": {"electrons_per_atom": 1.8, "centre_eV": -11.62, "lower_mark_eV": -13.5, "upper_mark_eV": -6.2}, "As 4p": {"electrons_per_atom": 3.6, "centre_eV": -4.38, "lower_mark_eV": -7.0, "upper_mark_eV": -1.3}, "Te 5s": {"electrons_per_atom": 1.9, "centre_eV": -11.68, "lower_mark_eV": -13.1, "upper_mark_eV": -7.5}, "Te 5p": {"electrons_per_atom": 4.2, "centre_eV": -3.46, "lower_mark_eV": -6.0, "upper_mark_eV": -0.8}}, "states_at_the_fermi_level_per_eV_per_atom": 0.58, "mean_states_per_eV_per_atom_in_ranges_from_the_fermi_level": {"−1.5 to 0 eV": 0.63, "−0.3 to 0 eV": 0.63, "0 to 0.3 eV": 0.53, "0 to 1.5 eV": 0.47}, "shares_at_the_fermi_level_percent": {"Te 5p": 45, "Ni 3d": 40, "As 4p": 8, "As 4s": 2, "Te 5s": 1, "the rest": 4}, "states_at_the_fermi_level_per_eV_per_atom_of_its_element": {"Ni 3d": 0.58, "As 4s": 0.061, "As 4p": 0.22, "Te 5s": 0.012, "Te 5p": 0.65}}, "structure": {"cell": {"a": 3.729, "c": 16.527}, "sites": [["Ni", "4e", 0, 0, 0.1754], ["As", "2c", "1/3", "2/3", 0.25], ["Te", "4f", "1/3", "2/3", 0.5965]], "relaxed_in": "r²SCAN+rVV10", "starting_structure": "a calculated one, made by putting other elements into a structure from the Materials Project or the Crystallography Open Database and relaxing it with the learned potential PET-OMat"}, "ground_state": {"method": "r²SCAN+rVV10", "program": "our DFT code", "energy_above_hull_meV_per_atom": 10, "magnetic_order": "none"}, "notes_on_the_results": {"notes": ["Within 1.5 eV of the Fermi level the density of states, per eV and atom and averaged over about 0.1 eV, is highest (1.63) at the lower end of that range. Within 1.5 eV of the Fermi level it is lowest (0.37) at +1.00 eV."]}, "run_times": {"this_property": ["Our DFT code, r²SCAN+rVV10 single point with density of states (10 atoms, 363 k-points, 1,600-point k-mesh for the density of states): 20 s on 16 vCPUs (AMD EPYC)."]}}